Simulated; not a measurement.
{"formula": "Cu3TaSe2S2", "space_group": "Cmm2", "property": "electric field gradients and quadrupole couplings", "method": {"name": "r²SCAN", "program": "dft", "known_error": "In our tests on 74 crystals, 83 quadrupole couplings of various elements lay typically 10% from the measured ones, and within 25% four times in five, though small ones can be far off."}, "notes": ["The gradients are for atoms at rest. Vzz is the tensor's principal value of largest size. A coupling is the size of eQVzz/h, for the isotope's tabulated quadrupole moment Q (Stone, IAEA, INDC(NDS)-0833, 2021). A site's number counts its element's sites in the structure's order.", "Spin–orbit coupling is left out, which can move the gradients at and beside Ta. In our tests it moved some heavy elements' by next to nothing, and Bi's in Bi₂Se₃ by over half.", "The remaining notes are on the crystal's structure and ground state.", "r²SCAN puts Cu's and Ag's filled d levels too high, so such a compound's gap is typically 0.6 to 1.1 eV too narrow, and can close."], "structure": {"cell": {"a": 7.772, "b": 8.015, "c": 5.574}, "sites": [["Cu", "2a", 0, 0, 0], ["Cu", "4c", 0.25, 0.25, 0.4826], ["Ta", "2a", 0, 0, 0.4961], ["Se", "4d", 0.258, 0, 0.7446], ["S", "4e", 0, 0.2335, 0.2534]], "relaxed_in": "r²SCAN", "starting_structure": "a calculated one from the Materials Project"}, "values": {"sites": {"Cu1": {"Vzz_1e21_V_per_m2": -1.46, "asymmetry": 0.35, "Vzz_axis": "along c", "isotope": "63Cu", "quadrupole_coupling_size_MHz": 7.75, "highest_NQR_line_MHz": 3.95}, "Cu2": {"Vzz_1e21_V_per_m2": -1.52, "asymmetry": 0.02, "Vzz_axis": "at 45° to its shortest bond (to S)", "isotope": "63Cu", "quadrupole_coupling_size_MHz": 8.06, "highest_NQR_line_MHz": 4.03}, "Ta": {"Vzz_1e21_V_per_m2": 2.58, "asymmetry": 0.65, "isotope": "181Ta", "quadrupole_coupling_size_MHz": 198, "highest_NQR_line_MHz": 40.4}, "Se": {"Vzz_1e21_V_per_m2": -7.4, "asymmetry": 0.14}, "S": {"Vzz_1e21_V_per_m2": -4.46, "asymmetry": 0.09, "isotope": "33S", "quadrupole_coupling_size_MHz": 7.48, "highest_NQR_line_MHz": 3.75}}}, "ground_state": {"method": "r²SCAN", "program": "dft", "energy_above_hull_meV_per_atom": 0, "magnetic_order": "none"}, "notes_on_the_results": {"notes": ["By Löwdin's projections, Cu1's d orbitals hold 9.75 electrons, and dxy + dx²−y² − (dxz + dyz)/2 − dz² is +0.04, with z along the axis of Vzz; Cu2's d orbitals hold 9.75 electrons, and dxy + dx²−y² − (dxz + dyz)/2 − dz² is +0.04, with z along the axis of Vzz. These counts move charge from anions to cations, so they compare only between sites with like neighbours, and to about 0.03 electron. A positive imbalance makes Vzz more positive, but uneven p orbitals, which aren't counted, often outweigh it."]}, "run_times": {"this_property": ["r²SCAN single point with electric field gradients (8 atoms, 240 k-points): 19 s on 4 vCPUs (AMD EPYC).", "r²SCAN single point (8 atoms, 240 k-points): 25 s on 4 vCPUs (AMD EPYC).", "Together these used 2.9 vCPU-minutes."]}}